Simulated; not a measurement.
{"formula": "La2CuAl", "space_group": "P2_1/m", "property": "electric field gradients and quadrupole couplings", "method": {"name": "r²SCAN", "program": "dft", "known_error": "In our tests on 74 crystals, 83 quadrupole couplings of various elements lay typically 10% from the measured ones, and within 25% four times in five, though small ones can be far off."}, "notes": ["The gradients are for atoms at rest. Vzz is the tensor's principal value of largest size. A coupling is the size of eQVzz/h, for the isotope's tabulated quadrupole moment Q (Stone, IAEA, INDC(NDS)-0833, 2021). A site's number counts its element's sites in the structure's order."], "caution": "Some of these results are doubtful; see the notes after them.", "structure": {"cell": {"a": 5.496, "b": 4.479, "c": 8.821, "beta": 97.12}, "sites": [["La", "2e", 0.2238, 0.25, 0.4395], ["La", "2e", 0.7333, 0.25, 0.908], ["Cu", "2e", 0.1819, 0.25, 0.7853], ["Al", "2e", 0.6895, 0.25, 0.2634]], "relaxed_in": "r²SCAN", "starting_structure": "a calculated one from the Alexandria database"}, "values": {"sites": {"La1": {"Vzz_1e21_V_per_m2": -8.39, "asymmetry": 0.5, "isotope": "139La", "quadrupole_coupling_size_MHz": 41.8, "highest_NQR_line_MHz": 8.72}, "La2": {"Vzz_1e21_V_per_m2": 5.49, "asymmetry": 0.51, "isotope": "139La", "quadrupole_coupling_size_MHz": 27.4, "highest_NQR_line_MHz": 5.7}, "Cu": {"Vzz_1e21_V_per_m2": 7.27, "asymmetry": 0.45, "Vzz_axis": "at 69° to its shortest bond (to Al)", "isotope": "63Cu", "quadrupole_coupling_size_MHz": 38.7, "highest_NQR_line_MHz": 20.0}, "Al": {"Vzz_1e21_V_per_m2": -1.52, "asymmetry": 0.46, "isotope": "27Al", "quadrupole_coupling_size_MHz": 5.39, "highest_NQR_line_MHz": 1.56}}}, "ground_state": {"method": "r²SCAN", "program": "dft", "energy_above_hull_meV_per_atom": 27, "magnetic_order": "none"}, "notes_on_the_results": {"notes": ["By Löwdin's projections, Cu's d orbitals hold 9.68 electrons, and dxy + dx²−y² − (dxz + dyz)/2 − dz² is +0.02, with z along the axis of Vzz. These counts move charge from anions to cations, so they compare only between sites with like neighbours, and to about 0.03 electron. A positive imbalance makes Vzz more positive, but uneven p orbitals, which aren't counted, often outweigh it.", "At La1, La2 and Al, a coarser mesh of k-points may change the gradient by up to a quarter, or by 0.04 × 10²¹ V/m² where it is small."]}, "run_times": {"this_property": ["r²SCAN single point with electric field gradients, 2 runs (8 atoms): 18 s (840 k-points) and 20 s (1,848 k-points) on 16 vCPUs (AMD EPYC).", "r²SCAN single point (8 atoms, 432 k-points): 16 s on 16 vCPUs (AMD EPYC).", "Together these used 14 vCPU-minutes."]}}